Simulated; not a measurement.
{"formula": "CeNi5Si2", "space_group": "Immm", "property": "plasma frequency and Fermi velocity", "method": {"name": "r²SCAN", "program": "The DFT code and BoltzTraP2 26.3.1", "known_error": "In our tests on 28 metals, its plasma frequencies missed the measured ones by 13% in the median and were mostly too high, most of all in the magnets Fe and FeSn, at 1.7 and 2.6 times the measured."}, "notes": ["BoltzTraP2 interpolated the bands from 5682 irreducible k-points. The sums over the Fermi surface are at 300 K, without spin–orbit coupling. The plasma frequency is Drude's, unscreened. All electrons are taken to have one mean free path λ, which isn't calculated. Correlations that make electrons heavier are left out.", "These are the figures of the magnetic order that is given, and can change much with that order.", "Where Ce's 4f states lie at the Fermi level, their correlation can make the real velocity and plasma frequency far lower.", "The remaining notes are on the crystal's structure and ground state.", "r²SCAN leaves the 4f electron of trivalent Ce at the Fermi level, which can make an insulator a metal. A partly filled 4f shell has several states in r²SCAN, and a calculation can end in one that is up to 0.1 eV per atom above the lowest.", "r²SCAN can give a metal moments that are too large, or that the real one lacks, and can choose the wrong order."], "values": {"plasma_frequency_eV": 2.62, "rms_fermi_velocity_1e5_m_per_s": 2.28, "resistivity_times_mean_free_path_1e-16_ohm_m2": 18.5, "lowest_plasma_frequency_eV": 2.35, "highest_plasma_frequency_eV": 2.8, "resistivity_times_mean_free_path_along_best_axis_1e-16_ohm_m2": 16.0, "resistivity_times_mean_free_path_along_worst_axis_1e-16_ohm_m2": 21.6}, "structure": {"cell": {"a": 3.643, "b": 6.484, "c": 9.129}, "sites": [["Ce", "2a", 0, 0, 0], ["Ni", "2d", 0.5, 0, 0.5], ["Ni", "8l", 0, 0.1876, 0.3509], ["Si", "4j", 0.5, 0, 0.2585]], "relaxed_in": "r²SCAN", "starting_structure": "a calculated one from the Alexandria database"}, "ground_state": {"method": "r²SCAN", "program": "dft", "energy_above_hull_meV_per_atom": 59, "magnetic_order": "antiferromagnetic"}, "notes_on_the_results": {"notes": ["The plasma frequency is 2.80 eV along c, 2.70 along a and 2.35 along b, with a root mean square of 2.62. On their own k-mesh, these sums have 0.68 states per eV and atom at the Fermi level.", "The resistivity times λ is 16.0 × 10⁻¹⁶ Ω m² along c, 18.7 along a and 21.6 along b, with a harmonic mean of 18.5."]}, "run_times": {"this_property": ["r²SCAN single point with band energies, 32 runs (16 atoms, 576 k-points, spin-polarised): from 37 s (bands at 109 k-points) to 3.1 min (bands at 335 k-points) on 16 vCPUs, summing to 69 min.", "BoltzTraP2, band interpolation and Boltzmann transport, 4 runs (16 atoms): from 4 s (24 bands, 109 irreducible k-points) to 24 s (26 bands, 2,038 irreducible k-points) on 4 vCPUs (AMD EPYC), summing to 40 s.", "BoltzTraP2, band interpolation and Boltzmann transport (16 atoms, 26 bands, 5,682 irreducible k-points): 96 s on 32 vCPUs (AMD EPYC).", "Together these used 19 vCPU-hours."]}}